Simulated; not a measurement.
{"series": "Permittivity and gap: a (110) superlattice of rutile TiO₂ and GeO₂, stress-free", "what_changes": "the number of planes of each", "about": "These values are gathered from the members' own records, and the series may have further members that aren't given here. A pair of members is compared in the methods that have both. The methods disagree on it if two put it in opposite orders, each by more than any stated margin, and it's otherwise too close to tell if one is within that margin. Signs are counted likewise. A percentage is null where the mean size is within the margin. Agreement between methods doesn't show that they're right.", "quantities": [{"quantity": "1000 over the mean static permittivity", "methods_and_checks": [{"for": ["TiO₂ alone"], "about": "DFT in VASP at 0 K, in small ordered cells, from structures that the learned potential PET-MAD proposed. Each functional has its own relaxations. A ferroelectric cell's permittivity is that of one frozen domain. So a dopant or strain that makes it more polar can lower it here, and yet raise it at room temperature, by bringing the Curie point nearer. No such permittivity has a check against measurements. Of the checks against measurements that bear on such cells, r²SCAN+rVV10 passed 1 and missed 2, as the members' records say. Undoped rutile TiO₂ is much too soft here. Its permittivity in r²SCAN+rVV10 is about 270 along a and 440 along c, against a measured 90 and 167 at room temperature, and 115 and 251 at 4 K (Samara and Peercy). So it probably turns polar too readily with strain or dopants. In PBEsol even the stress-free crystal distorts, by its vibration at (½, ½, ¼), which the real one doesn't."}, {"for": ["3 and 1", "2 and 1", "1 and 1", "2 and 2", "1 and 3"], "about": "DFT in VASP at 0 K, in small ordered cells, from structures that the learned potential PET-MAD proposed. Each functional has its own relaxations. A ferroelectric cell's permittivity is that of one frozen domain. So a dopant or strain that makes it more polar can lower it here, and yet raise it at room temperature, by bringing the Curie point nearer. No such permittivity has a check against measurements. Of the checks against measurements that bear on such cells, r²SCAN+rVV10 passed 1 and missed 2, as the members' records say. None was of a superlattice. Undoped rutile TiO₂ is much too soft here. Its permittivity in r²SCAN+rVV10 is about 270 along a and 440 along c, against a measured 90 and 167 at room temperature, and 115 and 251 at 4 K (Samara and Peercy). So it probably turns polar too readily with strain or dopants. In PBEsol even the stress-free crystal distorts, by its vibration at (½, ½, ¼), which the real one doesn't."}], "agreement": {"margin": 0.4, "all methods": {"on_each_pair's_order": {"agree": 10, "disagree": 5}}}}, {"quantity": "the gap, in eV", "methods_and_checks": [{"for": ["TiO₂ alone"], "about": "DFT in VASP at 0 K, in small ordered cells, from structures that the learned potential PET-MAD proposed. Each functional has its own relaxations, but for the hybrids and any G₀W₀, which are on the r²SCAN+rVV10 structures. Of the checks against measurements that bear on such cells, HSE06 passed 1 and missed none, as the members' records say."}, {"for": ["3 and 1", "2 and 1", "1 and 1", "2 and 2", "1 and 3"], "about": "DFT in VASP at 0 K, in small ordered cells, from structures that the learned potential PET-MAD proposed. Each functional has its own relaxations, but for the hybrids and any G₀W₀, which are on the r²SCAN+rVV10 structures. Of the checks against measurements that bear on such cells, HSE06 passed 1 and missed none, as the members' records say. None was of a superlattice."}], "agreement": {"margin": 0.02, "all methods": {"on_each_pair's_order": {"agree": 4, "disagree": 9, "too_close_to_tell": 2}}}}, {"quantity": "1000 over the static permittivity normal to the layers", "methods_and_checks": ["DFT in VASP at 0 K, in small ordered cells, from structures that the learned potential PET-MAD proposed. Each functional has its own relaxations. A ferroelectric cell's permittivity is that of one frozen domain. So a dopant or strain that makes it more polar can lower it here, and yet raise it at room temperature, by bringing the Curie point nearer. No such permittivity has a check against measurements. Of the checks against measurements that bear on such cells, r²SCAN+rVV10 passed 1 and missed 2, as the members' records say. None was of a superlattice. Undoped rutile TiO₂ is much too soft here. Its permittivity in r²SCAN+rVV10 is about 270 along a and 440 along c, against a measured 90 and 167 at room temperature, and 115 and 251 at 4 K (Samara and Peercy). So it probably turns polar too readily with strain or dopants. In PBEsol even the stress-free crystal distorts, by its vibration at (½, ½, ¼), which the real one doesn't."], "agreement": {"margin": 0.5, "all methods": {"on_each_pair's_order": {"agree": 10, "disagree": 0}}}}, {"quantity": "the permittivity between fields of ±1 MV/cm normal to the layers", "methods_and_checks": ["DFT in VASP at 0 K, in small ordered cells, from structures that the learned potential PET-MAD proposed. Each functional has its own relaxations. Of the checks against measurements that bear on such cells, r²SCAN+rVV10 passed none and missed 1, as the members' records say. None was of a superlattice."], "agreement": {"margin": 1.4, "all methods": {"on_each_pair's_order": {"agree": 9, "disagree": 0, "too_close_to_tell": 1}}}}]}